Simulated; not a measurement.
{"formula": "Ce2O2IBr", "space_group": "P4mm", "property": "electric field gradients and quadrupole couplings", "method": {"name": "r²SCAN+U (U = 1 eV on Ce)", "program": "dft", "known_error": "In our tests on 74 crystals, none a known magnet or with a U, 83 quadrupole couplings lay typically 10% from the measured ones, but small ones can be far off, and in four salts with nearly degenerate d orbitals Fe's Mössbauer splittings were mostly 1.6 to 3 times too large."}, "notes": ["The gradients are for atoms at rest. Vzz is the tensor's principal value of largest size. A coupling is the size of eQVzz/h, for the isotope's tabulated quadrupole moment Q (Stone, IAEA, INDC(NDS)-0833, 2021). A site's number counts its element's sites in the structure's order.", "Spin–orbit coupling is left out, which can move the gradients at and beside Ce and I. In our tests it moved some heavy elements' by next to nothing, and Bi's in Bi₂Se₃ by over half.", "The remaining notes are on the crystal's structure and ground state.", "In our tests on UO₂, CeO₂ and CeF₃, the gap in r²SCAN+U was about 1 to 3 eV too narrow (against the measured gaps in Chen and Kaltsoyannis, J. Phys. Chem. C 126, 11426, 2022; Lukens et al., Chemical Science, 2023; and Itoh et al., Journal of Luminescence, 2009).", "r²SCAN+U can choose the wrong magnetic order, or give one to a crystal that really has none."], "caution": "The crystal's structure or ground state is in some doubt; see the notes after the results.", "structure": {"cell": {"a": 4.09, "c": 8.877}, "sites": [["Ce", "1a", 0, 0, 0], ["Ce", "1b", 0.5, 0.5, 0.2677], ["O", "2c", 0.5, 0, 0.135], ["I", "1a", 0, 0, 0.4824], ["Br", "1b", 0.5, 0.5, 0.823]], "relaxed_in": "r²SCAN+U (U = 1 eV on Ce)", "starting_structure": "a calculated one from the Open Quantum Materials Database"}, "values": {"sites": {"Ce1": {"Vzz_1e21_V_per_m2": null}, "Ce2": {"Vzz_1e21_V_per_m2": null}, "O": {"Vzz_1e21_V_per_m2": -0.68, "asymmetry": 0.04, "isotope": "17O", "quadrupole_coupling_size_MHz": 0.423, "highest_NQR_line_MHz": 0.127}, "I": {"Vzz_1e21_V_per_m2": 1.58, "asymmetry": 0.52, "isotope": "127I", "quadrupole_coupling_size_MHz": 26.4, "highest_NQR_line_MHz": 7.55}, "Br": {"Vzz_1e21_V_per_m2": -7.41, "asymmetry": 0.18, "Vzz_axis": "along c", "isotope": "79Br", "quadrupole_coupling_size_MHz": 55.3, "highest_NQR_line_MHz": 27.8}}}, "ground_state": {"method": "r²SCAN+U", "program": "dft", "energy_above_hull_meV_per_atom": 5, "magnetic_order": "ferromagnetic", "kind_of_order_is_decided_in_this_method": false}, "notes_on_the_results": {"notes": ["In 10²¹ V/m², Vzz comes out as +10.4 (asymmetry 0.36) at Ce1 and +9.26 (asymmetry 0.36) at Ce2. That isn't given as a value, since the f shell may be partly filled, and this calculation can't be relied on for which of its orbitals are filled.", "By Löwdin's projections, Br's p orbital along the axis of Vzz holds 1.86 electrons, and the two across it 1.80 each on average. These counts move charge from anions to cations, so they compare only between sites with like neighbours, and to about 0.03 electron. In our tests an imbalance of under 0.2 electron followed the gradient poorly.", "The gradients are those of the magnetic state, whose order, uneven filling of the orbitals or slight distortion can give a site a gradient or an asymmetry that the structure's symmetry forbids. Where it makes a site's atoms differ, the largest is given. Vzz runs from −0.68 to +0.35 at O. An NQR line leaves out the hyperfine field of that order, which would split it.", "The remaining notes are on the crystal's structure and ground state.", "The crystal's relaxation moved far from the starting structure.", "The magnetic order is undecided, since the lowest states are too close to rank with confidence.", "An order of the f orbitals strains the crystal by up to 0.3% and shifts atoms by up to 0.02 Å, which is averaged out in the structure that is given.", "The electrons with a U may settle in several states, and this is the lowest that a search found in this cell."]}, "run_times": {"this_property": ["r²SCAN+U single point with electric field gradients (6 atoms, 320 k-points, spin-polarised): 3.3 min on 4 vCPUs (Intel Xeon).", "r²SCAN+U single point (6 atoms, 320 k-points, spin-polarised): 3.6 min on 4 vCPUs (Intel Xeon).", "Together these used 28 vCPU-minutes."]}}